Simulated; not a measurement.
{"formula": "CrO3", "space_group": "Pnma", "property": "band gap", "method": {"name": "HSE06, without phonons or spin–orbit coupling, but for the values that name the coupling", "program": "dft", "known_error": "We have no test on chromates, and in our tests on 35 oxides of other early transition metals with wide gaps, HSE06 lay 1.0 eV above the measured edge of absorption on average."}, "notes": ["The chromate ion also absorbs light below this gap, by an excitation within the ion, so the gap is no edge of absorption.", "Coordinates of k are in the reciprocal axes of the conventional cell."], "values": {"band_gap_eV": 2.67, "gap_type": "indirect", "valence_top_at": "zone-boundary point k = (0.5, 0, 0)", "conduction_bottom_at": "Γ", "least_direct_gap_eV": 2.71, "least_direct_gap_at": "Γ", "band_gap_with_spin_orbit_eV": 2.67}, "measured": ["Measured on CrO3 (Ama2): band gap 2.0 eV.", "Measured on CrO3 (Ama2): optical gap 2.0 eV.", "Measured on CrO3 (phase not stated): optical gap 2.0 eV (crystalline phase)."], "structure": {"cell": {"a": 5.573, "b": 7.77, "c": 5.007}, "sites": [["Cr", "4c", 0.2366, 0.25, 0.0595], ["O", "4c", 0.0305, 0.25, 0.3165], ["O", "8d", 0.1988, 0.088, 0.8786]], "relaxed_in": "r²SCAN+rVV10", "starting_structure": "a calculated one from the Alexandria database"}, "ground_state": {"method": "r²SCAN+rVV10", "program": "dft", "energy_above_hull_meV_per_atom": 64, "band_gap_eV": 1.57, "magnetic_order": "none"}, "notes_on_the_results": {"notes": ["Spin–orbit coupling doesn't change the gap in r²SCAN on this structure, and so is taken not to change HSE06's.", "The remaining notes are on the crystal's structure and ground state.", "Another structure of this formula, one from the Materials Project in space group Ama2, lies 21 meV per atom below the crystal."]}, "run_times": {"this_property": ["HSE06 single point with band energies (16 atoms, 54 k-points, bands at 6 k-points): 20 s on 16 vCPUs (AMD EPYC).", "r²SCAN single point, 2 runs (16 atoms): 9 s (54 k-points) and 16 s (180 k-points) on 4 vCPUs (Intel Xeon).", "r²SCAN single point with band energies (16 atoms, 54 k-points, bands at 72 k-points): 5 s on 16 vCPUs (AMD EPYC).", "r²SCAN single point with band energies (16 atoms, 54 k-points, bands at 15 k-points): 13 s on 4 vCPUs (Intel Xeon).", "r²SCAN+SOC single point with band energies (16 atoms, 54 k-points, with a search for the band edges over many further k-points): 11 s on 16 vCPUs (Intel Xeon).", "Together these used 12 vCPU-minutes.", "Of these, the runs added for a study of the band edges with spin–orbit coupling (methods run: r²SCAN, r²SCAN+SOC) used 6.8 vCPU-minutes.", "A calculation may also rest on runs that weren't added for it."]}}